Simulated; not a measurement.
{"reaction": "Si(NMe2)3(iPr-amd) → Si(NMe2)3 + iPr-amd", "what": "Loss of iPr-amd from (N,N'-diisopropylacetamidinato)tris(dimethylamino)silane as a radical, in the gas", "ligands": {"NMe2": "dimethylamido", "iPr-amd": "N,N'-diisopropylacetamidinato"}, "about": "Each species is calculated as one uncharged molecule in vacuum, in its lowest form found, whatever its form in a real solid, liquid or vapour. Molecules are chosen to fill series, and some have never been made.", "series": ["Loss of iPr-amd from M(NMe2)3(iPr-amd) as a radical, in the gas", "Loss of X from Si(NMe2)3X as a radical, in the gas", "Loss of iPr-amd from Si(iPr-amd)Z3 as a radical, in the gas"], "method": {"program": "The DFT code, in Gaussian basis sets, with all electrons and scalar relativity (X2C).", "structures": "Shapes, conformers and spins were searched with the learned potential OrbMol-v2. The lowest few of each spin were then relaxed in PBE0-D3(BJ), which also gave the harmonic vibrations. That used x2c-TZVPPall on C and H, and the energies' basis on other atoms.", "energies": "Single points on those structures, each with a search for lower electronic states, in x2c-TZVPPall (quadruple zeta from K on) with added diffuse functions, and with no counterpoise correction. Open shells are unrestricted, and so is a singlet where that lowers it. Each species has the spin that is lowest in ωB97M-V, which is the main method. ωB97M(2) is a double hybrid.", "thermal_terms": "An ideal gas at 1 bar, of rigid rotors with PBE0-D3(BJ)'s unscaled harmonic vibrations. The entropy of modes under about 100 cm⁻¹ is damped by Grimme's formula. Only one conformer counts, so entropies and free energies of floppy molecules are rough. All the methods share these terms, and the spin–orbit shift.", "charges_and_bond_orders": "Intrinsic charges and spin populations come from the DFT code's own form of intrinsic atomic orbitals, and bond orders are Wiberg–Mayer indices in similar orbitals.", "spin_orbit_coupling": "Only degenerate radicals' first-order lowering is counted, from their PBE0 orbitals, or for a free atom from the DFT code's built-in PBE atom."}, "check_against_measurements": "This reaction counts as unchecked, as the check had too few cases like it. On 36 measured main-group bond enthalpies (nearly all to H, halogens or alkyls, and none of them to Ga or In), ωB97M-V is off by a mean of 10 kJ/mol (3.1%), and passes the marks that were set beforehand.", "check_of_the_search": "Of 139 random reactions that were searched again, with 2.5 times the effort and other random starts, 0 of 263 species and 2 of 32 saddles came out over 4 kJ/mol lower. The largest fall in a barrier was 41 kJ/mol (13%). The reaction enthalpies moved by a mean of 0.1 kJ/mol (0.04%). That leaves out 1 whose repeat hadn't ended.", "products_less_reactants": {"enthalpy_at_298_K_kJ_per_mol": {"ωB97M-V": 415.6, "PBE0-D3(BJ)": 380.8, "r²SCAN-D4": 361.8, "ωB97M(2)": 410.5}, "agreement": "The 4 values agree on its sign. They span 54 kJ/mol, or 13% of ωB97M-V's.", "its_parts_kJ_per_mol": {"ωB97M-V electronic energy": 430.4, "spin–orbit shift": 0.0, "PBE0-D3(BJ) zero-point energy": -18.2, "heating to 298 K": 3.4}, "PBE0-D3(BJ)_entropy_at_298_K_J_per_mol_K": 248, "ωB97M-V_Gibbs_energy_at_1_bar_kJ_per_mol": {"298 K": 342, "500 K": 292, "700 K": 242}, "D3(BJ)_dispersion's_part_of_PBE0's_value_kJ_per_mol": 48.6}, "the_broken_bond_in_PBE0-D3(BJ)": {"ligand": "iPr-amd", "binds": "by 1 of its 2 possible donor atoms", "distances_Å": {"Si–N": [1.754, 3.902]}, "sum_of_those_bonds'_orders": 0.79, "relaxed_force_constant_N_per_m": 350, "ligand's_intrinsic_charge_e": -0.4, "ligand's_Bader_charge_e": -0.8, "electronic_energy_to_part_the_unrelaxed_fragments_kJ_per_mol": 436, "their_relaxation_afterwards_kJ_per_mol": {"the rest": -11, "the ligand": -31}}, "ceilings_on_the_rate": {"method": "A rough ceiling, as no path was searched: the equilibrium constant, times the rate at which the two products would rejoin if every collision of hard spheres 5 Å across did so, and at most kT/h. A barrier to rejoining, a change of spin or the need to line up makes the real rate lower, perhaps by powers of ten. It's the forward rate alone, in the high-pressure limit, so a small molecule at a reactor's pressure can be far slower, and a surface far faster. The rates aren't checked against measurements, and an error of 10 kJ/mol changes one 8-fold at 300 °C. The methods share their entropies, whose error can be tenfold too, and isn't in the spread.", "200 °C": {"log10_of_the_rate_per_s": {"ωB97M-V": -23.3, "PBE0-D3(BJ)": -19.4, "r²SCAN-D4": -17.3, "ωB97M(2)": -22.7}, "spread_across_methods_in_powers_of_ten": 5.9, "in_ωB97M-V": {"set_by": "the products' parting", "ΔH_kJ_per_mol": 415, "log10_of_the_prefactor_of_exp(−ΔH/RT)_per_s": 22.5}}, "300 °C": {"log10_of_the_rate_per_s": {"ωB97M-V": -15.3, "PBE0-D3(BJ)": -12.1, "r²SCAN-D4": -10.4, "ωB97M(2)": -14.9}, "spread_across_methods_in_powers_of_ten": 4.9, "in_ωB97M-V": {"set_by": "the products' parting", "ΔH_kJ_per_mol": 414, "log10_of_the_prefactor_of_exp(−ΔH/RT)_per_s": 22.4}}, "400 °C": {"log10_of_the_rate_per_s": {"ωB97M-V": -9.7, "PBE0-D3(BJ)": -7.0, "r²SCAN-D4": -5.6, "ωB97M(2)": -9.3}, "spread_across_methods_in_powers_of_ten": 4.2, "in_ωB97M-V": {"set_by": "the products' parting", "ΔH_kJ_per_mol": 413, "log10_of_the_prefactor_of_exp(−ΔH/RT)_per_s": 22.3}}}, "species": [{"species": "Si(NMe2)3(iPr-amd)", "name": "(N,N'-diisopropylacetamidinato)tris(dimethylamino)silane", "formula": "C14H35N5Si", "spin": "singlet", "starts_relaxed": {"by the learned potential": 72, "by DFT, until clearly higher": 3}, "in_PBE0-D3(BJ)": {"bonds_to_the_centre": [{"ligand": "NMe2", "count": 3, "distances_Å": {"Si–N": 1.716}, "bond_order": 0.83, "relaxed_force_constant_N_per_m": 427, "ligand's_intrinsic_charge_e": -0.35}, {"ligand": "iPr-amd", "count": 1, "binds": "by 1 of its 2 possible donor atoms", "distances_Å": {"Si–N": [1.754, 3.902]}, "sum_of_those_bonds'_orders": 0.79, "relaxed_force_constant_N_per_m": 350, "ligand's_intrinsic_charge_e": -0.4}], "angles_degrees": {"N–Si–N": [105, 106, 109, 113, 115]}, "centre's_charge_e": {"intrinsic": 1.47, "Bader": 3.15}, "dipole_moment_D": 2.29, "highest_filled_level_eV": -6.05, "orbital_gap_eV": 5.74, "zero_point_energy_kJ_per_mol": 1301.1, "entropy_at_298_K_J_per_mol_K": 729, "strongest_harmonic_infrared_bands_[cm⁻¹,km/mol]": [[1026, 350], [1321, 259], [1709, 410], [2977, 308], [2984, 274]], "atoms_Å": "Si 0.000 0.000 0.000; C -2.590 -0.438 0.852; N -1.185 -0.723 1.008; C -0.919 -1.647 2.080; H -2.756 0.213 -0.007; H -3.010 0.054 1.741; H -3.165 -1.359 0.690; H -1.520 -2.558 1.961; H -1.162 -1.223 3.065; H 0.130 -1.937 2.083; C -1.295 -1.340 -2.069; N -0.624 -0.158 -1.593; C -0.369 0.797 -2.641; H -2.262 -1.086 -2.522; H -1.480 -2.031 -1.246; H -0.708 -1.869 -2.833; H 0.308 0.398 -3.409; H -1.302 1.080 -3.144; H 0.077 1.702 -2.233; C -0.692 2.532 0.897; N 0.296 1.661 0.319; C 1.495 2.349 -0.081; H -0.273 3.089 1.747; H -1.067 3.273 0.176; H -1.544 1.962 1.266; H 2.223 1.652 -0.496; H 1.965 2.855 0.774; H 1.294 3.120 -0.839; C 5.693 -1.536 2.093; C 4.687 -0.399 2.013; C 5.373 0.907 1.630; N 3.698 -0.724 1.012; C 2.465 -0.466 1.196; C 1.928 0.173 2.455; N 1.531 -0.823 0.231; C 1.914 -1.798 -0.809; C 2.853 -1.227 -1.863; C 2.420 -3.110 -0.230; H 6.162 -1.689 1.119; H 6.473 -1.320 2.827; H 5.201 -2.468 2.378; H 4.248 -0.271 3.012; H 5.820 0.814 0.638; H 6.160 1.161 2.344; H 4.658 1.731 1.598; H 2.429 1.121 2.654; H 2.126 -0.485 3.304; H 0.860 0.360 2.414; H 0.978 -2.034 -1.319; H 2.439 -0.309 -2.287; H 3.825 -1.005 -1.429; H 2.979 -1.945 -2.676; H 3.397 -2.990 0.233; H 1.722 -3.496 0.516; H 2.501 -3.850 -1.029"}}, {"species": "Si(NMe2)3", "name": "tris(dimethylamido)silicon", "formula": "C6H18N3Si", "spin": "doublet", "⟨S²⟩_in_ωB97M-V": 0.752, "starts_relaxed": {"by the learned potential": 32, "by DFT, until clearly higher": 1}, "in_PBE0-D3(BJ)": {"bonds_to_the_centre": [{"ligand": "NMe2", "count": 3, "distances_Å": {"Si–N": 1.728}, "bond_order": 0.89, "relaxed_force_constant_N_per_m": 370, "ligand's_intrinsic_charge_e": -0.33}], "angles_degrees": {"N–Si–N": [108, 110]}, "centre's_charge_e": {"intrinsic": 1.02, "Bader": 2.32}, "centre's_intrinsic_spin_population": 0.68, "dipole_moment_D": 0.96, "highest_filled_level_eV": -4.45, "orbital_gap_eV": 3.3, "zero_point_energy_kJ_per_mol": 650.1, "entropy_at_298_K_J_per_mol_K": 510, "strongest_harmonic_infrared_bands_[cm⁻¹,km/mol]": [[1016, 439], [1243, 182], [1325, 171], [2982, 630], [3016, 274]], "atoms_Å": "Si 0.000 0.000 0.000; C -2.294 -1.256 -1.024; N -1.234 -1.208 -0.052; C -1.082 -2.426 0.703; H -3.261 -1.434 -0.537; H -2.355 -0.309 -1.560; H -2.146 -2.060 -1.758; H -0.238 -2.343 1.391; H -0.901 -3.293 0.054; H -1.980 -2.638 1.297; C 0.064 0.941 -2.590; N -0.280 1.191 -1.214; C -0.769 2.521 -0.964; H -0.813 1.019 -3.247; H 0.477 -0.064 -2.700; H 0.816 1.653 -2.955; H -0.973 2.652 0.098; H -1.700 2.715 -1.516; H -0.042 3.284 -1.272; C 1.098 1.516 2.009; N -0.021 0.727 1.562; C -1.047 0.552 2.556; H 1.855 1.578 1.225; H 1.572 1.080 2.899; H 0.791 2.539 2.265; H -0.662 0.051 3.454; H -1.862 -0.047 2.151; H -1.459 1.520 2.874"}}, {"species": "iPr-amd", "name": "the neutral radical of the N,N'-diisopropylacetamidinato ligand", "formula": "C8H17N2", "smiles": "CC([N]C(C)C)=NC(C)C", "spin": "doublet", "⟨S²⟩_in_ωB97M-V": 0.785}], "run_times": ["search over shapes, conformers and spins, with the learned potential OrbMol-v2, 3 runs (27 to 55 atoms): 97 to 1,385 s each on 4 vCPUs (AMD EPYC).", "PBE0-D3(BJ) relaxations and vibrations, in the DFT code (55 atoms): 654 s on 32 vCPUs (AMD EPYC).", "single points in four functionals, with PBE0's charges and bond orders, in the DFT code (55 atoms): 313 s on 32 vCPUs (AMD EPYC).", "PBE0-D3(BJ) relaxations and vibrations, in the DFT code (28 atoms): 95 s on 16 vCPUs (AMD EPYC).", "single points in four functionals, with PBE0's charges and bond orders, in the DFT code (28 atoms): 55 s on 16 vCPUs (AMD EPYC).", "PBE0-D3(BJ) relaxations and vibrations, in the DFT code (27 atoms): 157 s on 8 vCPUs (AMD EPYC).", "single points in four functionals, with PBE0's charges and bond orders, in the DFT code (27 atoms): 99 s on 8 vCPUs (AMD EPYC).", "PBE0-D3(BJ) single points of the two unrelaxed fragments, in the DFT code (28 atoms): 19 s on 16 vCPUs (AMD EPYC)."]}